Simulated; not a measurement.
{"formula": "Nd3RuO7", "space_group": "Amm2", "property": "effective masses", "method": {"name": "r²SCAN without spin–orbit coupling or phonons, as the bare bands' conductivity masses, averaged over each edge's carriers at 300 K", "program": "Our DFT code and BoltzTraP2 26.3.1", "known_error": "We have no test on magnets or on bands as narrow as its holes', whose masses depend strongly on the functional, and whose real carriers often hop as small polarons."}, "notes": ["A carrier's mass is the harmonic mean over directions.", "The distance to the next band is the least at one k-point, among the states within 0.1 eV of the edge.", "Real 4f levels, which are left out, can lie within the gap, and then take the place of a band edge.", "The moments are held in their order, which a real crystal may have lost at 300 K. Another order, even of nearly the same energy, can halve or double a heavy mass.", "Values are capped at 50 mₑ. A heavier mass is only rough, and the interpolation's noise can make it far too light.", "The magnetic cell is 4 times as large as the crystal's primitive cell. That folds the bands, so the next band can be the same one, brought from another wavevector.", "The remaining notes are on the crystal's structure and ground state.", "Nd is calculated as trivalent, with its 4f electrons held in the core, so their moment and levels are left out. Its PAW file is pslibrary's, regenerated with an added f projector that was set by agreement with VASP.", "r²SCAN can choose the wrong magnetic order, or give one to a crystal that really has none."], "caution": "Some of these results are doubtful; see the notes after them.", "structure": {"cell": {"a": 7.514, "b": 10.921, "c": 7.505}, "sites": [["Nd", "4c", 0.2475, 0, 0], ["Nd", "4d", 0, 0.2184, 0.3386], ["Nd", "4e", 0.5, 0.2252, 0.7235], ["Ru", "4c", 0.2515, 0, 0.5347], ["O", "2a", 0, 0, 0.4583], ["O", "2b", 0.5, 0, 0.6216], ["O", "4d", 0, 0.1331, 0.0582], ["O", "4e", 0.5, 0.1308, 0.0027], ["O", "8f", 0.2111, 0.1248, 0.7229], ["O", "8f", 0.2934, 0.127, 0.3628]], "relaxed_in": "r²SCAN", "starting_structure": "a calculated one from the Materials Project"}, "values": {"electron_mass_mₑ": 2.2, "electron_masses_by_direction_mₑ": {"along a": 0.95, "along b": 3.8, "along c": 18}, "electron_density_of_states_mass_mₑ": 2.6, "effective_density_of_conduction_states_at_300_K_per_cm3": 1e+20, "distance_to_the_next_conduction_band_of_its_spin_eV": 0.0, "hole_mass_mₑ": 38, "hole_masses_by_direction_mₑ": {"along b": 26, "along c": 34, "along a": "over 50"}, "hole_density_of_states_mass_mₑ": 14, "effective_density_of_valence_states_at_300_K_per_cm3": 1.3e+21, "distance_to_the_next_valence_band_of_its_spin_eV": 0.01}, "ground_state": {"method": "r²SCAN", "program": "our DFT code", "energy_above_hull_meV_per_atom": 0, "magnetic_order_without_4f_moments": "antiferromagnetic"}, "notes_on_the_results": {"notes": ["Holes: 25.7 mₑ along b, 34.4 along c and 95 along a, with a harmonic mean of 38.2. Their density-of-states mass, with all bands and valleys, is 13.6 mₑ. At the edge's own wavevector, the next band of its spin lies 0.08 eV lower. Among the states within 0.1 eV of the edge, that vertical distance falls to about 0.01 eV.", "The gap of these bands, 1.25 eV, is well under HSE06's, 2.53, so their edges may be other states than the real ones, or have other shapes.", "The remaining notes are on the crystal's structure and ground state.", "The crystal's relaxation began in space group P2_1/m with 44 atoms in the primitive cell, and didn't keep that symmetry, though it ended within 0.03 Å of some that it had lacked.", "Without a U, the gap in r²SCAN of a compound with moments on an open d shell can be several times too narrow.", "The ground state leaves out spin–orbit coupling, which is strong on Ru, and can change or remove the moments, and with them the order and any gap."]}, "run_times": {"this_property": ["Our DFT code, r²SCAN single point with band energies, 11 runs (88 atoms, 32 k-points, spin-polarised): from 5.0 min (bands at 1 k-point) to 24 min (bands at 108 k-points) on 16 vCPUs (Intel Xeon), summing to 3.0 h.", "BoltzTraP2, band interpolation and Boltzmann transport (88 atoms, 46 bands, 306 irreducible k-points): 6 s on 4 vCPUs (AMD EPYC).", "Together these used 47 vCPU-hours."]}}